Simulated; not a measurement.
{"series": "Binding of L, with a charge of −1, to give Ge(IV) with 6 × L, at a net charge of −2", "what_changes": "the ligand L", "about": "These values are gathered from the members' own records, and the series may have further members that aren't given here. A pair of members is compared in the methods that have both. The methods disagree on it if two put it in opposite orders, each by more than any stated margin, and it's otherwise too close to tell if one is within that margin. Signs are counted likewise. A percentage is null where the mean size is within the margin. Agreement between methods doesn't show that they're right.", "quantities": [{"quantity": "log₁₀ K of binding, with 12 outer waters", "methods_and_checks": ["Single points in def2-TZVPD and SMD water, with any CCSD(T) in a local approximation (DLPNO) and near its basis limit, on B3LYP-D4's structures and vibrations of the lowest forms that a learned potential proposed, at 25 °C. Any CCSD(T) has ωB97M-V's outer waters. All methods share their arrangements, which scatter by about 6 kJ/mol a solute, so small differences between members may be chance. Against 553 binding constants that were measured, or follow from measured constants, ωB97M-V's values with 12 outer waters were 2.5 powers of ten off on average (50% of their mean size), with a mean error of +1.8. The other methods' average misses were: PBE0-D3(BJ) 3.3, r²SCAN-D4 2.9, CCSD(T) 2.5 (on 131). Between like-charged cases that differ only in the ion or the ligand, the 2741 changes were off by 67% of their measured mean size, and 92% of the 1754 of a power of ten or more had the right sign. Within one oxidation state, the 2708 changes were off by 67% of their measured mean size, and 92% of the 1736 of a power of ten or more had the right sign. The check of ωB97M-V, whose marks were 2 powers of ten, 50% and 85%, was missed."], "members": [{"member": "chloride, as Cl⁻", "note": "[GeCl₅(H₂O)]⁻ + Cl⁻ ⇌ [GeCl₆]²⁻ + H₂O.", "ωB97M-V": -6.0, "PBE0-D3(BJ)": -6.5, "r²SCAN-D4": -8.2, "CCSD(T)": -5.2}, {"member": "fluoride, as F⁻", "note": "[GeF₅(H₂O)]⁻ + F⁻ ⇌ [GeF₆]²⁻ + H₂O.", "ωB97M-V": 3.3, "PBE0-D3(BJ)": 1.6, "r²SCAN-D4": 1.6, "CCSD(T)": 3.7}], "agreement": {"margin": 0.5, "all methods": {"on_each_member's_sign": {"agree": 2, "disagree": 0}, "on_each_pair's_order": {"agree": 1, "disagree": 0}}, "PBE0-D3(BJ) against ωB97M-V": {"on_each_member's_sign": {"agree": 2, "disagree": 0}, "on_each_pair's_order": {"agree": 1, "disagree": 0}, "mean_difference": -1.1, "mean_absolute_difference_as_percent_of_the_mean_size": 23.7, "mean_absolute_difference_in_changes_between_members_as_percent_of_their_mean_size": 12.9}, "r²SCAN-D4 against ωB97M-V": {"on_each_member's_sign": {"agree": 2, "disagree": 0}, "on_each_pair's_order": {"agree": 1, "disagree": 0}, "mean_difference": -1.95, "mean_absolute_difference_as_percent_of_the_mean_size": 41.9, "mean_absolute_difference_in_changes_between_members_as_percent_of_their_mean_size": 5.4}, "CCSD(T) against ωB97M-V": {"on_each_member's_sign": {"agree": 2, "disagree": 0}, "on_each_pair's_order": {"agree": 1, "disagree": 0}, "mean_difference": 0.6, "mean_absolute_difference_as_percent_of_the_mean_size": 12.9, "mean_absolute_difference_in_changes_between_members_as_percent_of_their_mean_size": 4.3}}}, {"quantity": "log₁₀ K of binding, with no outer waters", "methods_and_checks": ["Single points in def2-TZVPD and SMD water, with any CCSD(T) in a local approximation (DLPNO) and near its basis limit, on B3LYP-D4's structures and vibrations of the lowest forms that a learned potential proposed, at 25 °C. Each species' form was chosen by ωB97M-V, allowing for outer waters, and so needn't be its lowest without them, or in another method. Against 553 binding constants that were measured, or follow from measured constants, ωB97M-V's values with no outer waters were 9.3 powers of ten off on average (185% of their mean size), with a mean error of +9.3. The other methods' average misses were: PBE0-D3(BJ) 10.0, r²SCAN-D4 10.1, LC-ωPBE-D3(BJ) 10.4, CCSD(T) 9.1 (on 188). Between like-charged cases that differ only in the ion or the ligand, the 2741 changes were off by 121% of their measured mean size, and 93% of the 1754 of a power of ten or more had the right sign. Within one oxidation state, the 2708 changes were off by 120% of their measured mean size, and 93% of the 1736 of a power of ten or more had the right sign. The check of ωB97M-V, whose marks were 2 powers of ten, 50% and 85%, was missed."], "members": [{"member": "chloride, as Cl⁻", "note": "[GeCl₅(H₂O)]⁻ + Cl⁻ ⇌ [GeCl₆]²⁻ + H₂O.", "ωB97M-V": 2.0, "PBE0-D3(BJ)": 2.7, "r²SCAN-D4": 2.4, "LC-ωPBE-D3(BJ)": 1.9, "CCSD(T)": 2.8}, {"member": "fluoride, as F⁻", "note": "[GeF₅(H₂O)]⁻ + F⁻ ⇌ [GeF₆]²⁻ + H₂O.", "ωB97M-V": 16.8, "PBE0-D3(BJ)": 16.6, "r²SCAN-D4": 17.5, "LC-ωPBE-D3(BJ)": 16.2, "CCSD(T)": 17.2}], "agreement": {"margin": 0.5, "all methods": {"on_each_member's_sign": {"agree": 2, "disagree": 0}, "on_each_pair's_order": {"agree": 1, "disagree": 0}}, "PBE0-D3(BJ) against ωB97M-V": {"on_each_member's_sign": {"agree": 2, "disagree": 0}, "on_each_pair's_order": {"agree": 1, "disagree": 0}, "mean_difference": 0.25, "mean_absolute_difference_as_percent_of_the_mean_size": 4.8, "mean_absolute_difference_in_changes_between_members_as_percent_of_their_mean_size": 6.1}, "r²SCAN-D4 against ωB97M-V": {"on_each_member's_sign": {"agree": 2, "disagree": 0}, "on_each_pair's_order": {"agree": 1, "disagree": 0}, "mean_difference": 0.55, "mean_absolute_difference_as_percent_of_the_mean_size": 5.9, "mean_absolute_difference_in_changes_between_members_as_percent_of_their_mean_size": 2.0}, "LC-ωPBE-D3(BJ) against ωB97M-V": {"on_each_member's_sign": {"agree": 2, "disagree": 0}, "on_each_pair's_order": {"agree": 1, "disagree": 0}, "mean_difference": -0.35, "mean_absolute_difference_as_percent_of_the_mean_size": 3.7, "mean_absolute_difference_in_changes_between_members_as_percent_of_their_mean_size": 3.4}, "CCSD(T) against ωB97M-V": {"on_each_member's_sign": {"agree": 2, "disagree": 0}, "on_each_pair's_order": {"agree": 1, "disagree": 0}, "mean_difference": 0.6, "mean_absolute_difference_as_percent_of_the_mean_size": 6.4, "mean_absolute_difference_in_changes_between_members_as_percent_of_their_mean_size": 2.7}}}, {"quantity": "the product's shortest bond from the centre to that ligand, in Å", "methods_and_checks": ["B3LYP-D4 in C-PCM water, with no outer waters. Each species' form was chosen by ωB97M-V, allowing for outer waters, and so needn't be its lowest without them, or in another method."], "members": [{"member": "chloride, as Cl⁻", "note": "In [GeCl₆]²⁻.", "B3LYP-D4": 2.349}, {"member": "fluoride, as F⁻", "note": "In [GeF₆]²⁻.", "B3LYP-D4": 1.834}]}]}